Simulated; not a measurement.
{"formula": "Ti5Ir4Pt", "space_group": "P4/mmm", "property": "electric field gradients and quadrupole couplings", "method": {"name": "r²SCAN", "program": "dft", "known_error": "These runs use the DFT code's usual PAW data, as the ground state did."}, "notes": ["The gradients are for atoms at rest. Vzz is the tensor's principal value of largest size. A coupling is the size of eQVzz/h, for the isotope's tabulated quadrupole moment Q (Stone, IAEA, INDC(NDS)-0833, 2021). A site's number counts its element's sites in the structure's order.", "Spin–orbit coupling is left out, which can move the gradients at and beside Ir and Pt. In our tests it moved some heavy elements' by next to nothing, and Bi's in Bi₂Se₃ by over half.", "We haven't compared a gradient at Pt with measurement, so the known error doesn't cover it.", "The gradients are those of the magnetic state, whose order, uneven filling of the orbitals or slight distortion can give a site a gradient or an asymmetry that the structure's symmetry forbids. Where it makes a site's atoms differ, the largest is given. An NQR line leaves out the hyperfine field of that order, which would split it.", "The remaining notes are on the crystal's structure and ground state.", "r²SCAN can give a metal moments that are too large, or that the real one lacks, and can choose the wrong order."], "caution": "Some of these results are doubtful; see the notes after them.", "values": {"sites": {"Ti1": {"Vzz_1e21_V_per_m2": -1.11, "asymmetry": 0.0, "isotope": "49Ti", "quadrupole_coupling_size_MHz": 6.65, "highest_NQR_line_MHz": 1.43}, "Ti2": {"Vzz_1e21_V_per_m2": 0.26, "asymmetry": 0.0, "isotope": "49Ti", "quadrupole_coupling_size_MHz": 1.54, "highest_NQR_line_MHz": 0.33}, "Ti3": {"Vzz_1e21_V_per_m2": 0.35, "asymmetry": 0.0, "isotope": "49Ti", "quadrupole_coupling_size_MHz": 2.11, "highest_NQR_line_MHz": 0.452}, "Ir1": {"Vzz_1e21_V_per_m2": 10.4, "asymmetry": 0.0, "Vzz_axis": "along c", "isotope": "191Ir", "quadrupole_coupling_size_MHz": 206, "highest_NQR_line_MHz": 103}, "Ir2": {"Vzz_1e21_V_per_m2": 6.69, "asymmetry": 0.0, "Vzz_axis": "along c", "isotope": "191Ir", "quadrupole_coupling_size_MHz": 132, "highest_NQR_line_MHz": 66.0}, "Pt": {"Vzz_1e21_V_per_m2": -3.95, "asymmetry": 0.0}}}, "structure": {"cell": {"a": 2.904, "c": 17.797}, "sites": [["Ti", "1a", 0, 0, 0], ["Ti", "2g", 0, 0, 0.1969], ["Ti", "2g", 0, 0, 0.3931], ["Ir", "2h", 0.5, 0.5, 0.1013], ["Ir", "2h", 0.5, 0.5, 0.2928], ["Pt", "1d", 0.5, 0.5, 0.5]], "relaxed_in": "r²SCAN", "starting_structure": "a calculated one from the Alexandria database"}, "ground_state": {"method": "r²SCAN", "program": "dft", "energy_above_hull_meV_per_atom": 27, "magnetic_order": "antiferromagnetic", "kind_of_order_is_decided_in_this_method": false}, "notes_on_the_results": {"notes": ["By Löwdin's projections in the DFT code, Ir1's d orbitals hold 8.00 electrons, and dxy + dx²−y² − (dxz + dyz)/2 − dz² is −0.09, with z along the axis of Vzz; Ir2's d orbitals hold 7.98 electrons, and dxy + dx²−y² − (dxz + dyz)/2 − dz² is −0.06, with z along the axis of Vzz. These counts move charge from anions to cations, so they compare only between sites with like neighbours, and to about 0.03 electron. A positive imbalance makes Vzz more positive, but uneven p orbitals, which aren't counted, often outweigh it.", "The gradient at Pt is what is left of large parts that cancel.", "The gradient at Ir1 and Ir2 is less sure than the known error says.", "At Ti1, Ti2, Ti3 and Pt, a coarser mesh of k-points may change the gradient by up to a quarter, or by 0.04 × 10²¹ V/m² where it is small.", "The remaining notes are on the crystal's structure and ground state.", "The magnetic order is undecided, since the lowest states are too close to rank with confidence."]}, "run_times": {"this_property": ["r²SCAN single point with electric field gradients (20 atoms, 648 k-points, spin-polarised): 5.5 min on 16 vCPUs (Intel Xeon).", "r²SCAN single point with electric field gradients on a coarser k-mesh as a check (20 atoms, 288 k-points, spin-polarised): 6.2 min on 4 vCPUs (Intel Xeon).", "r²SCAN single point (20 atoms, 288 k-points, spin-polarised): 57 s on 16 vCPUs (AMD EPYC).", "Together these used 2.1 vCPU-hours."]}}